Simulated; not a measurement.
{"formula": "SrNi2S4", "space_group": "P2_1/m", "property": "core-level shift in X-ray photoemission", "of": {"line": "Ni 2p", "reference": "NiAl, in space group 221"}, "method": {"name": "r²SCAN without spin–orbit coupling, with a core electron taken out of one atom in a supercell of 56 atoms, and the valence electrons relaxed (ΔSCF). Our own script subtracts the reference crystal's result", "program": "VASP 6.6.1, with our DFT code and pydefect 0.10.1 for a charged supercell's images", "known_error": "In our tests on 31 lines of mostly covalent crystals with a gap and no oxygen or halogen, it missed the measured shifts by 0.3 eV on average, usually too high, and by about 0.9 in diamond, AlN and ZnS, while in ionic oxides most shifts were about 1 eV too high."}, "notes": ["The hole leaves the supercell charged. The screening part includes a correction of +0.19 eV for its periodic images, with the electrons' permittivity of 8.4 to 12.8 that our DFT code gives in r²SCAN.", "Counted from the valence band's top, as the known error's measurements of such crystals are too, a shift tells as much of that top as of the atom's charge. Counted from the Fermi level, as most spectra are, the line would lie higher by up to that top's real distance from the conduction band. The top is r²SCAN's, whose error differs between kinds of state, so a small shift between two crystals with unlike tops may be the functional's.", "The sites of Ni are numbered as the structure lists them, and a value without a site is the mean over its atoms.", "A positive shift is a higher binding energy than the reference's. The initial-state part is from the level's depth in the ground state, and the screening part is positive where the hole is screened less well than in the reference. Satellites, vibrations and surfaces are left out.", "The level's depth is from the crystal's own cell, and the screening part from two runs of the supercell with the same settings, with the hole and without. There the hole's atom is a species of its own, and the others may have softer PAW files.", "The reference was calculated at its measured structure."], "structure": {"cell": {"a": 6.291, "b": 6.437, "c": 6.968, "beta": 107.98}, "sites": [["Sr", "2e", 0.2984, 0.25, 0.5007], ["Ni", "2a", 0, 0, 0], ["Ni", "2e", 0.5159, 0.25, 0.0066], ["S", "2e", 0.0369, 0.25, 0.7966], ["S", "2e", 0.8018, 0.25, 0.5048], ["S", "4f", 0.3636, 0.0065, 0.1384]], "relaxed_in": "r²SCAN", "starting_structure": "a guess, made by putting other elements into a known structure and scaling its cell"}, "values": {"binding_energy_from_the_valence_band_top_eV": 852.62, "binding_energy_shift_eV": -0.18, "initial_state_part_eV": -0.63, "screening_part_eV": 0.45, "binding_energy_from_the_valence_band_top_by_site_eV": {"Ni1": 852.63, "Ni2": 852.61}, "binding_energy_shift_by_site_eV": {"Ni1": -0.16, "Ni2": -0.19}, "initial_state_part_by_site_eV": {"Ni1": -0.53, "Ni2": -0.72}, "screening_part_by_site_eV": {"Ni1": 0.37, "Ni2": 0.53}, "counted_from": "the valence band's top", "reference_counted_from": "the Fermi level"}, "ground_state": {"method": "r²SCAN", "program": "our DFT code", "energy_above_hull_meV_per_atom": 86, "magnetic_order": "none"}, "notes_on_the_results": {"notes": ["The remaining notes are on the crystal's structure and ground state.", "At its size, the gap in r²SCAN is typically 20 to 40% too narrow, by our tests, and can be under half the real one."]}, "run_times": {"this_property": ["Our DFT code, r²SCAN DFPT permittivity and Born charges with their ground state (14 atoms, 120 k-points, further k-points of its own for the field's response): 61 s on 16 vCPUs (Intel Xeon).", "pydefect, image-charge correction: 1 s on 4 vCPUs (AMD EPYC).", "Its runs, timed or not, include those on its reference."]}}